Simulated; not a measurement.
{"formula": "K2PrBiS4", "space_group": "P2/m", "property": "effective masses", "method": {"name": "r²SCAN+rVV10 without spin–orbit coupling or phonons, as the bare bands' conductivity masses, averaged over each edge's carriers at 300 K", "program": "Our DFT code and BoltzTraP2 26.3.1", "known_error": "Without spin–orbit coupling, masses in compounds of Tl, Pb, Bi, Po or At can be far off, and in our tests on two lead chalcogenides were about four times the measured ones or more."}, "notes": ["A carrier's mass is the harmonic mean over directions.", "The distance to the next band is the least at one k-point, among the states within 0.1 eV of the edge.", "Spin–orbit coupling on its heavy atoms can change the masses markedly.", "Real 4f levels, which are left out, can lie within the gap, and then take the place of a band edge.", "Values are capped at 50 mₑ. A heavier mass is only rough, and the interpolation's noise can make it far too light.", "Coordinates of k are in the reciprocal axes of the conventional cell.", "The remaining notes are on the crystal's structure and ground state.", "Pr is calculated as trivalent, with its 4f electrons held in the core, so their moment and levels are left out. Its PAW file is pslibrary's, regenerated with an added f projector that was set by agreement with VASP.", "Without spin–orbit coupling, the gap in r²SCAN+rVV10 of a compound of Pb, Bi or Po can be far wider than the real one, as it is in PbTe and Bi₂Te₃.", "With spin–orbit coupling a gap in r²SCAN+rVV10 is usually too narrow, so it needn't be nearer the real one than the gap without.", "The ground state's values with spin–orbit coupling are our DFT code's without it, plus the changes that VASP finds in r²SCAN, since our DFT code can't add it with our PAW files that hold 4f electrons in the core."], "caution": "The crystal's structure or ground state is in some doubt; see the notes after the results.", "structure": {"cell": {"a": 7.212, "b": 4.158, "c": 7.683, "beta": 108.17}, "sites": [["K", "1a", 0, 0, 0], ["K", "1e", 0.5, 0.5, 0], ["Pr", "1f", 0, 0.5, 0.5], ["Bi", "1g", 0.5, 0, 0.5], ["S", "2m", 0.2403, 0, 0.7131], ["S", "2n", 0.2645, 0.5, 0.2868]], "relaxed_in": "r²SCAN+rVV10", "starting_structure": "a calculated one from the Alexandria database"}, "values": {"electron_mass_mₑ": 0.47, "electron_masses_by_direction_mₑ": {"along b": 0.21, "at 3° from the normal to the bc plane": 0.87, "at 3° from c": 2.1}, "electron_density_of_states_mass_mₑ": 0.84, "effective_density_of_conduction_states_at_300_K_per_cm3": 1.9e+19, "conduction_bottom_at": "zone-boundary point k = (0, 0, 0.5)", "distance_to_the_next_conduction_band_eV": 0.29, "hole_mass_mₑ": 1.1, "hole_masses_by_direction_mₑ": {"along a": 0.41, "along b": 3.3, "normal to the ab plane": "over 50"}, "hole_density_of_states_mass_mₑ": 3.3, "effective_density_of_valence_states_at_300_K_per_cm3": 1.5e+20, "valence_top_at": "zone-boundary point k = (0, 0.5, 0.5)", "distance_to_the_next_valence_band_eV": 0.4}, "ground_state": {"method": "r²SCAN+rVV10", "program": "our DFT code", "energy_above_hull_meV_per_atom": 0, "magnetic_order_without_4f_moments": "none"}, "notes_on_the_results": {"notes": ["Holes, whose edge lies at the zone-boundary point k = (0, 0.5, 0.5): 0.41 mₑ along a, 3.28 along b and 78 normal to the ab plane, with a harmonic mean of 1.08. Their density-of-states mass, with all bands and valleys, is 3.33 mₑ. At the edge's own wavevector, the next band lies 0.75 eV lower. Among the states within 0.1 eV of the edge, that vertical distance falls to about 0.40 eV.", "The remaining notes are on the crystal's structure and ground state.", "The ground state's band edges weren't searched for again with spin–orbit coupling, so its gap with that may be too wide."]}, "run_times": {"this_property": ["Our DFT code, r²SCAN+rVV10 single point with band energies, 5 runs (8 atoms, 48 k-points): from 6 s (bands at 260 k-points) to 16 s (bands at 320 k-points) on 16 vCPUs (Intel Xeon), summing to 52 s.", "BoltzTraP2, band interpolation and Boltzmann transport (8 atoms, 4 bands, 583 irreducible k-points): 6 s on 4 vCPUs (AMD EPYC).", "Together these used 14 vCPU-minutes."]}}